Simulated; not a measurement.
{"formula": "Ba(SCN)2", "space_group": "C2/c", "property": "Seebeck coefficient against doping and temperature", "of": {"carriers": "holes"}, "method": {"name": "Boltzmann equation at a constant relaxation time, on HSE06's bands with spin–orbit coupling, as our own script fitted them to its levels and r²SCAN's", "program": "The DFT code and BoltzTraP2 26.3.1", "known_error": "In our only tests with gaps over 1 eV in r²SCAN, on three oxides and TiCoSb, whose gaps reach 2.2 eV, it fell short of all 14 measured coefficients, typically by a third. Our checks add no k-points between the lines that a note describes, so a value can occasionally be off by several times what they show, above all where many bands cross near an edge, as in a supercell."}, "notes": ["Each mass is that of one parabolic band with as many holes and the same conductivity or Seebeck coefficient.", "The values without an axis are for grains of all orientations side by side. In so low a symmetry the axes are the conductivity's principal ones, which are found anew at each doping and temperature.", "While one sign of carrier conducts, the coefficient depends on how the relaxation time changes with energy, and not on its length. The second set of values has scattering in proportion to the density of states, which in doped crystals missed measurements by more, nearly always falling short, and sometimes had the wrong sign.", "Doping only moves the Fermi level in the static crystal's bands, which is crude at 10²¹ per cm³. Phonon drag and polarons are left out, and whether the crystal can be so doped or so heated isn't calculated.", "The remaining notes are on the crystal's structure and ground state.", "The gap in r²SCAN is typically 20 to 30% too narrow, by our tests."], "caution": "Some of these results are doubtful; see the notes after them.", "values": {"net_doping_per_cm3": [1e+18, 1e+19, 1e+20, 1e+21], "seebeck_coefficient_microvolt_per_K": {"300 K": [736, 538, 341, 154], "600 K": [811, 613, 415, 219], "900 K": [857, 659, 461, 265]}, "seebeck_coefficient_with_scattering_by_density_of_states_microvolt_per_K": {"300 K": [683, 485, 288, 113], "600 K": [780, 582, 384, 194], "900 K": [844, 646, 448, 255]}, "seebeck_coefficient_by_axis_microvolt_per_K": {"best conducting": {"300 K": [728, 530, 333, 145], "600 K": [793, 595, 396, 199], "900 K": [828, 630, 432, 233]}, "second": {"300 K": [739, 540, 344, 160], "600 K": [833, 635, 437, 245], "900 K": [891, 692, 494, 300]}, "third": {"300 K": [777, 579, 380, 183], "600 K": [833, 635, 436, 238], "900 K": [873, 674, 476, 279]}}, "conductivity_over_relaxation_time_1e18_per_ohm_m_s": {"300 K": [0.0047, 0.047, 0.46, 3.8], "600 K": [0.0029, 0.029, 0.29, 2.7], "900 K": [0.0023, 0.023, 0.22, 2.1]}, "conductivity_over_relaxation_time_by_axis_1e18_per_ohm_m_s": {"best conducting": {"300 K": [0.0086, 0.086, 0.84, 6.8], "600 K": [0.0049, 0.049, 0.48, 4.3], "900 K": [0.0034, 0.034, 0.33, 3.1]}, "second": {"300 K": [0.0041, 0.041, 0.4, 3.4], "600 K": [0.0028, 0.028, 0.28, 2.6], "900 K": [0.0025, 0.025, 0.25, 2.4]}, "third": {"300 K": [0.0014, 0.014, 0.14, 1.4], "600 K": [0.0011, 0.011, 0.11, 1.1], "900 K": [0.00096, 0.0096, 0.095, 0.92]}}, "fermi_level_below_the_valence_band_top_eV": {"300 K": [-0.17, -0.11, -0.05, 0.02], "600 K": [-0.39, -0.27, -0.15, -0.03], "900 K": [-0.63, -0.46, -0.28, -0.09]}, "conductivity_mass_in_electron_masses": {"300 K": [6.0, 6.0, 6.1, 7.3], "600 K": [9.6, 9.6, 9.7, 11], "900 K": [12, 12, 13, 13]}, "seebeck_mass_in_electron_masses": {"300 K": [6.6, 6.6, 6.5, 6.3], "600 K": [5.9, 5.9, 5.8, 5.7], "900 K": [5.6, 5.6, 5.6, 5.5]}, "highest_power_factor_over_relaxation_time_1e10_W_per_m_K2_s": {"300 K": 9.3, "600 K": 13, "900 K": 15}, "doping_at_that_power_factor_per_cm3": {"300 K": 7e+20, "600 K": 1e+21, "900 K": 1e+21}, "seebeck_coefficient_at_that_power_factor_microvolt_per_K": {"300 K": 180, "600 K": 219, "900 K": 265}, "gap_of_these_bands_eV": 5.11}, "structure": {"cell": {"a": 10.443, "b": 6.86, "c": 8.541, "beta": 89.56}, "sites": [["Ba", "4e", 0, 0.1036, 0.25], ["C", "8f", 0.1204, 0.356, 0.6073], ["N", "8f", 0.0626, 0.2223, 0.5578], ["S", "8f", 0.2011, 0.4617, 0.1777]], "relaxed_in": "r²SCAN", "starting_structure": "a calculated one from the Materials Project"}, "ground_state": {"method": "r²SCAN", "program": "dft", "energy_above_hull_meV_per_atom": 135, "magnetic_order": "none"}, "notes_on_the_results": {"notes": ["The holes are so heavy that they may hop rather than move in bands, which the calculation assumes.", "The bands are r²SCAN's, corrected by a fit to HSE06's own levels at 45 k-points. Near the edges the fit misses a point that is left out of it by about 2 meV, on average.", "The bands have a gap of 5.11 eV, against a gap of 4.36 eV in r²SCAN with spin–orbit coupling.", "Within 0.3 eV of their top, the valence bands have maxima at the zone-boundary point k = (1, 0, 0) (one valley), at a point near k = (0.31, 0.28, −0.04) (4 valleys, 0.14 eV lower), at a point near k = (1, 0.22, 0) (2 valleys, 0.19 eV lower), at Γ (one valley, 0.24 eV lower) and further off at other points. Here k is in the reciprocal axes of the conventional cell. Valleys with a barrier of under 15 meV between them count as one. Where two bands cross, the interpolation can make the crossing look like a valley.", "The sums count the calculated bands' states within 1.2 eV of the band edges, with BoltzTraP2's limit on the Fermi function's argument (fd._FD_XMAX) set to 60. For the second set, our script finds the mean squared velocity at each energy in bins of 0.005 meV, on up to eight randomly shifted k-meshes.", "BoltzTraP2 interpolated the bands from 636 k-points that symmetry leaves distinct, and misses further points near the edges by about 1 meV. The crystal's lattice planes lie up to 8.5 Å apart, so each k-point near a band edge was put on a line of 12 across the zone, at right angles to those planes. As a check, the sums were repeated with lines of half as many, and with a Fourier series that is smoother from one line to the next, each time with other random shifts. That changes the given tables of Seebeck coefficients and conductivities by 2% or less, with a coefficient's size taken as at least 86 μV/K and at most 500.", "The highest power factor is sought among the dopings of 10¹⁷ to 10²¹ per cm³ that give the coefficient the carriers' own sign, and leave the Fermi level within 0.5 eV of the gap. At 600 and 900 K it is still rising at one of those limits."]}, "run_times": {"this_property": ["r²SCAN+SOC single point with band energies, 7 runs (14 atoms, 36 k-points): from 8 s (bands at 8 k-points) to 43 s (bands at 105 k-points) on 16 vCPUs (AMD EPYC), summing to 2.2 min.", "Gaussian-process model of a hybrid's correction to the bands, 3 runs: 2 s each on 4 vCPUs (AMD EPYC), summing to 6 s.", "HSE06+SOC single point with band energies, 2 runs (14 atoms, 18 k-points, light settings): 99 s (bands at 21 k-points) and 1.8 min (bands at 16 k-points) on 16 vCPUs (AMD EPYC).", "r²SCAN+SOC single point with band energies, 3 runs (14 atoms, 36 k-points, bands at 129 k-points): 41 s to 4.1 min each on 16 vCPUs (Intel Xeon), summing to 6.3 min.", "BoltzTraP2, band interpolation and Boltzmann transport, 3 runs (14 atoms, 16 bands): from 27 s to 37 s (both of those: 636 irreducible k-points) on 4 vCPUs (AMD EPYC), summing to 95 s.", "BoltzTraP2, band interpolation and search for valleys (14 atoms, 16 bands, 255 irreducible k-points): 3 s on 4 vCPUs (AMD EPYC).", "Together these used 3.3 vCPU-hours."]}}